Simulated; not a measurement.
{"step": "Ru(C2H4)Cl3* → RuCl3* + C2H4*", "face": "RuAl(100)", "about": "Part of a network of reactions for the thermal atomic layer deposition of RuAl on itself. The slab was cut from the crystal at rev-vdW-DF2's lattice (a = 2.993 Å), and is 8.8 Å thick, with its lowest 57% of atoms held and Al outermost. In rev-vdW-DF2 it had the lowest surface energy of 8 endings of 5 low-index faces that aren't polar, each in its smallest cell, at chemical potentials midway between those of the film's equilibria with its two neighbouring solids. In rev-vdW-DF2's tests of this slab with Cl, CO and an adatom, a finer k-mesh than the energies' moved an energy of adsorption by up to 0.02 eV (0.9%), a wider cell (where the site was the same) by 0.02 eV (0.9%), and more held layers by 0.02 eV (1.2%), where the percentages are of those energies' mean size.", "method": "Plane-wave PAW DFT in our DFT code. rev-vdW-DF2 made the structures and vibrations, from starts that learned potentials proposed, and r²SCAN+rVV10, optB88-vdW and RPBE are single points on those structures. optB88-vdW is close kin to rev-vdW-DF2, so their agreement shows little, and RPBE has no dispersion, so it binds large fragments too weakly. A star marks what is adsorbed. Each fragment is alone in its cell on a clean face, where a film that grows is crowded and rough. Energies are electronic, with no zero-point energy unless they say so. The slab is Al48Ru36, with its lowest 48 atoms held, in a cell of 1.07 nm² by 27.5 Å, with a dipole correction. Its k-mesh is 2×2 shifted for structures and 3×3 for energies, which are extrapolated from a Gaussian smearing of 0.2 eV. Each energy had a search for lower electronic states. rev-vdW-DF2's also tested for a magnet, and the other methods have spin only where it found one. Wavenumbers are with the slab held still, so by the reduced mass the stretch of a bond to one of its atoms is too low, by up to about half where that atom is much the lighter. Reactants and products are each at their lowest found, and apart, from runs that aren't among those timed here. Atoms count as bonded within 1.22 times the sum of their covalent radii plus 0.1 Å, and hollows of different stacking aren't told apart.", "search": "The learned potential PET-MAD began 32 scans, and refined the lowest, which it also tried at 24 other places. Another learned potential climbed from 32 copies of the lowest tops. DFT tried 3 of the lowest paths, and a lower one may exist. Moves between sites and conformers are taken to be faster than the step. One calculator jumped between all these structures, which is the likely cause of any warning on its trajectory's energy.", "known_errors": ["Against 15 barriers of small molecules on Ru, Rh, Ir and NiAl, derived from measurements (three are those of functionals that match molecular beams, one of them RPBE), the mean absolute error was 0.41 eV (46% of the mean size) in rev-vdW-DF2, 0.50 (55%) in r²SCAN+rVV10, 0.35 (39%) in optB88-vdW and 0.16 (18%) in RPBE. On average rev-vdW-DF2 put the 7 from the gas 0.56 eV (77%) too low, the 5 splittings on the surface 0.29 eV (31%) too low and the 3 recombinations 0.28 eV (22%) too high. In rev-vdW-DF2, 29 differences between them of over 0.2 eV (0.87 on average) were 58% off, and 86% had the right sign. So rev-vdW-DF2 missed our pass mark (0.2 eV and 25%, with differences under 50% off and 85% right in sign). RPBE met it. Trends between faces are barely tested. No measured case had a halogen, a precursor or a large ligand, or was on Mo or a silicide.", "In all 26 whole reactions that were checked against tabulated enthalpies (of metal halides, carbonyls and RuO₄), all four methods put the way from the gaseous precursor to the film too far uphill, by a mean 1.6 to 1.9 eV a molecule (47% to 57% of the mean size). Their spread doesn't show this error, and how it's shared among the steps is unknown.", "A random 162 steps were searched again on PET-MAD alone, about three times as hard and from another seed. In rev-vdW-DF2 its top was over 0.1 eV lower (about 14% of a typical barrier) in 24, and that much higher in 11. Only 10 of the lower ones were converged saddles that lead to the products, and those were at most 0.5 eV lower.", "As a test of the program alone, VASP made r²SCAN+rVV10 single points on the same structures for 1099 steps of smaller fragments without spin. Its barriers differed from our DFT code's by a mean 0.004 eV (0.6% of their mean size), and by at most 0.03."], "outcome": "The top is a saddle that was converged on DFT's forces, with a negative curvature along its mode. DFT relaxations from its two sides gave the structures before and after it. Those could stop at 0.05 eV/Å, so either may be a shelf and no true minimum.", "top_above_the_reactants_eV": {"rev-vdW-DF2": 1.45, "r²SCAN+rVV10": 1.65, "optB88-vdW": 1.37, "RPBE": 1.34, "range": "0.31 eV, 21% of their mean size (0.28 eV without RPBE)"}, "reaction_energy_eV": {"rev-vdW-DF2": 0.91, "r²SCAN+rVV10": 1.26, "optB88-vdW": 0.78, "RPBE": 0.65, "range": "0.61 eV, 68% of their mean size (0.48 eV without RPBE)", "signs": "agree"}, "rates": {"about": "By transition-state theory, at kT/h over the highest in free energy of the top and the two sides, with no tunnelling, diffusion or count of equivalent paths. Where two fragments meet, a constant is per site, and is to be multiplied by both coverages. The adsorbate's atoms vibrate harmonically on a rigid slab, with imaginary modes and those under 50 cm⁻¹ raised to that, which understates the entropy of what is loosely bound.", "°C": [200, 300, 400], "forward": {"rev-vdW-DF2_zero_point_change_to_the_top_eV": -0.08, "rev-vdW-DF2_prefactor_over_the_top_at_300_°C_per_s": "7.3e+13", "log10_rate_constant_per_s": {"rev-vdW-DF2": [-0.9, 1.8, 3.7], "r²SCAN+rVV10": [-3.0, 0.1, 2.2], "optB88-vdW": [0.0, 2.5, 4.3], "RPBE": [0.3, 2.8, 4.5], "range": [3.3, 2.7, 2.3], "range_without_RPBE": [3.0, 2.4, 2.1]}}, "backward": {"rev-vdW-DF2_zero_point_change_to_the_top_eV": 0.0, "rev-vdW-DF2_prefactor_over_the_top_at_300_°C_per_s": "8.6e+12", "log10_rate_constant_per_s": {"rev-vdW-DF2": [7.0, 8.1, 8.9], "r²SCAN+rVV10": [8.7, 9.5, 10.0], "optB88-vdW": [6.5, 7.7, 8.5], "RPBE": [5.5, 6.9, 7.8], "range": [3.2, 2.6, 2.2], "range_without_RPBE": [2.2, 1.8, 1.5]}}}, "in_rev-vdW-DF2": {"apart": {"Ru(C2H4)Cl3*": "Ru to 4 Al; Cl to 1 Al (×3)", "RuCl3*": "Ru to 4 Al and 1 Ru; Cl to 1 Al (×3)", "C2H4*": "C to 1 Al (×2)"}, "along_the_path": {"before": {"eV_against_the_top_on_the_structures_mesh": -0.97, "parting_Ru1–C2_Å": 2.15, "bonded": "Ru to 3 Al; C to 1 Al (×2); Cl to 1 Al (×3)"}, "top": {"eV_against_the_top_on_the_structures_mesh": 0.0, "parting_Ru1–C2_Å": 3.25, "bonded": "Ru to 4 Al and 1 Ru; C to 1 Al; Cl to 1 Al (×3)"}, "after": {"eV_against_the_top_on_the_structures_mesh": -0.2, "parting_Ru1–C2_Å": 4.56, "bonded": "Ru to 4 Al and 1 Ru; Cl to 1 Al (×3)"}}, "at_the_top": {"bonds_to_the_slab_Å": {"Ru1–Al(s)": [2.47, 2.61, 2.73, 2.78], "Ru1–Ru(s)": [3.08], "C5–Al(s)": [2.36], "Cl8–Al(s)": [2.31], "Cl9–Al(s)": [2.29], "Cl10–Al(s)": [2.28]}, "own_bonds_Å": {"C2–C5": 1.38, "Ru1–Cl8": 2.4, "Ru1–Cl9": 2.4, "Ru1–Cl10": 2.72}, "bader_charge_e": -3.09, "bader_charges_e": {"Ru1": -0.6, "C2": -0.08, "C5": -0.35, "Cl8": -0.72, "Cl9": -0.73, "Cl10": -0.78}, "work_function_eV": {"clean": 3.36, "with_it": 4.36}, "d_band_centre_of_the_bonded_atoms_when_clean_eV": -1.24, "largest_move_of_a_slab_atom_Å": 0.26, "wavenumbers_cm-1": "100i 45 62 69 99 104 106 117 138 152 168 187 203 235 262 282 291 402 748 809 851 886 1193 1225 1394 1490 2979 3045 3081 3137", "structure_Å": "Ru1 0.00 0.00 1.78; C2 1.32 -2.77 2.86; H3 0.36 -3.31 2.84; H4 1.32 -1.80 3.34; C5 2.49 -3.40 2.50; H6 2.50 -4.50 2.43; H7 3.44 -2.93 2.76; Cl8 2.25 0.58 2.39; Cl9 -2.24 -0.62 2.38; Cl10 -0.67 2.53 2.51; Ru(s) -0.16 0.16 -1.29; Al(s) -0.56 2.19 0.25; Al(s) 1.92 0.54 0.10; Al(s) -2.21 -0.26 0.12; Al(s) 0.28 -1.87 0.19; Al(s) 2.72 -3.55 0.16"}}, "doubts": ["Some of these results are doubtful; see the notes after them."], "notes_on_the_results": {"doubts": ["Ru(C2H4)Cl3* had the program's warning on its electronic state: density in vacuum.", "RuCl3* is 0.34 eV higher in rev-vdW-DF2 in the lowest pose found with no bond past the usual limit."]}, "run_times": ["a search for a fragment's poses with the learned potential PET-MAD (94 atoms): 509 s on 16 vCPUs (AMD EPYC).", "a search for a step's saddles with the learned potential PET-MAD (94 atoms): 1,786 s on 16 vCPUs (AMD EPYC).", "rev-vdW-DF2 search for a saddle and its ends in our DFT code, with the learned potential PET-MAD choosing the steps (94 atoms): 1,712 s on 16 vCPUs (AMD EPYC).", "rev-vdW-DF2 relaxation of a slab in our DFT code (84 atoms): 28 s on 16 vCPUs (AMD EPYC).", "rev-vdW-DF2 single point on a slab in our DFT code, with a search for lower electronic states, 3 runs (84 to 94 atoms): 16 to 234 s each on 16 vCPUs (AMD EPYC).", "r²SCAN+rVV10 single point on a slab in our DFT code, with a search for lower electronic states, 2 runs (84 to 94 atoms): 105 to 150 s each on 16 vCPUs (AMD EPYC).", "optB88-vdW single point on a slab in our DFT code, with a search for lower electronic states, 2 runs (84 to 94 atoms): 30 to 79 s each on 16 vCPUs (AMD EPYC, Intel Xeon).", "RPBE single point on a slab in our DFT code, with a search for lower electronic states, 2 runs (84 to 94 atoms): 25 to 132 s each on 16 vCPUs (AMD EPYC, Intel Xeon).", "searches for saddles and their ends with a learned potential, and not DFT (94 atoms): 42 s on one shared H100.", "rev-vdW-DF2 force constants of an adsorbate by finite differences in our DFT code, 2 runs (94 atoms): 362 to 963 s each on 16 vCPUs (AMD EPYC)."]}